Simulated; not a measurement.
{"formula": "K4CeAc3S8", "space_group": "R-3m", "property": "relaxed structure and formation energy", "method": {"name": "r²SCAN+rVV10", "program": "dft", "known_error": "On compounds with a large volume per atom in our tests, it missed measured formation enthalpies by 0.06 eV per atom and volumes by 1.7% on average."}, "notes": ["A learned potential took the relaxation's first steps, and DFT finished it. No distortion of lower symmetry was looked for, except any that an order of spins or orbitals brings, so the crystal may be unstable against one.", "The values with spin–orbit coupling rest on a further run, with no atom moved and the spins started along c. All the others leave it out.", "The hull is built from a list of measured and predicted phases of these elements, in the same method. Most of those were relaxed by a learned potential and then loosely by DFT, which in a few left the potential's cell as it was.", "A label such as K1 counts that element's sites, in the structure's order.", "The formation energy is relative to bcc K, fcc Ce, fcc Ac and orthorhombic S₈.", "Our list of phases has no other structure of this formula, so none was compared.", "r²SCAN leaves the 4f electron of trivalent Ce at the Fermi level, which can make an insulator a metal. A partly filled 4f shell has several states in r²SCAN, and a calculation can end in one that is up to 0.1 eV per atom above the lowest.", "Actinium has no stable isotope, so this crystal is radioactive.", "r²SCAN+rVV10 can choose the wrong magnetic order, or give one to a crystal that really has none.", "The moment on Ce is the spin alone, without the orbital moment, which opposes the spin and is usually larger."], "caution": "Some of these results are doubtful; see the notes after them.", "structure": {"cell": {"a": 8.728, "c": 21.837}, "sites": [["K", "3a", 0, 0, 0], ["K", "9e", 0.5, 0, 0], ["Ce", "3b", 0, 0, 0.5], ["Ac", "9d", 0.5, 0, 0.5], ["S", "6c", 0, 0, 0.24], ["S", "18h", 0.1622, 0.8378, 0.5716]], "relaxed_in": "r²SCAN+rVV10", "before_relaxation": {"source": "a calculated one from the Alexandria database", "space_group": "R-3m", "cell": {"a": 8.773, "c": 22.207}, "sites": [["K", "3a", 0, 0, 0], ["K", "9e", 0.5, 0, 0], ["Ce", "3b", 0, 0, 0.5], ["Ac", "9d", 0.5, 0, 0.5], ["S", "6c", 0, 0, 0.2385], ["S", "18h", 0.1621, 0.8379, 0.5701]]}}, "values": {"formation_energy_eV_per_atom": -2.176, "energy_above_hull_meV_per_atom": 5, "cohesive_energy_eV_per_atom": 4.94, "band_gap_eV": 1.05, "density_g_per_cm3": 4.27, "volume_Å3_per_atom": 30.01, "magnetic_order": "ferromagnetic", "kind_of_order_is_decided_in_this_method": false, "net_moment_μB_per_formula_unit": 1.0, "formation_energy_with_spin_orbit_eV_per_atom": -2.173, "band_gap_with_spin_orbit_eV": 1.0, "dimensions_of_bonding": 3, "is_polar": false, "nearest_neighbours_Å": {"Ce–S": 2.91, "Ac–S": 2.99, "K–S": 3.24}, "neighbours": {"K1": "6 S at 3.32 Å [KS₆ octahedron, angles 85 to 95°]", "K2": "6 S at 3.24 Å [KS₆ octahedron, angles 82 to 98°]", "Ce": "6 S at 2.91 Å [CeS₆ octahedron, angles 86 to 94°]", "Ac": "6 S at 2.99 Å [AcS₆ octahedron, angles 83 to 97°]", "S1": "3 Ac at 2.99 Å and 3 K at 3.24 Å", "S2": "1 Ce at 2.91 Å, 2 Ac at 2.99 Å and 3 K (2 at 3.24 and 1 at 3.32 Å)"}, "lowest_mixture_of_other_formulas": [{"formula": "KAcS2", "space_group": "R-3m", "share_of_atoms": 0.75, "formation_energy_eV_per_atom": -2.193, "structure_is_by_analogy": true}, {"formula": "KCeS2", "space_group": "R-3m", "share_of_atoms": 0.25, "formation_energy_eV_per_atom": -2.144, "structure_is_from": "the Materials Project"}], "energy_above_that_mixture_meV_per_atom": 5}, "notes_on_the_results": {"notes": ["Through its 6 S, Ce shares edges with 6 Ac. Through its 6 S, Ac shares edges with 2 Ce and 4 Ac. That count leaves out K.", "The magnetic order is undecided, since the lowest states are too close to rank with confidence. The spins lie 8.7 Å or more apart and hardly couple, so they would be paramagnetic at all but the lowest temperatures.", "Whether the band gap is direct is left open, since the calculated cell is nearly 4 copies of a smaller one, whose bands it folds together.", "Beside the open 4f shell of trivalent Ce, the gap in r²SCAN+rVV10 usually opens at the 4f levels, and one of this size was typically a third of HSE06's in our tests."]}, "run_times": {"relaxation_and_ground_state": ["The learned potential PET-MAD, first guess at the structure, which DFT may not use (16 atoms): 11 s on 4 vCPUs (AMD EPYC).", "r²SCAN+rVV10 single point, 4 runs (16 atoms): from 47 s (3×3×3 k-mesh, light settings) to 1.9 min (25 k-points, spin-polarised) on 4 vCPUs (Intel Xeon), summing to 5.2 min.", "r²SCAN+rVV10 single point, 5 runs (spin-polarised): from 31 s (16 atoms, 108 k-points) to 2.0 min (32 atoms, 54 k-points) on 16 vCPUs (Intel Xeon), summing to 5.4 min.", "r²SCAN+rVV10 relaxation (16 atoms, 50 k-points, spin-polarised, 5 steps): 2.0 min on 16 vCPUs (Intel Xeon).", "r²SCAN+rVV10 single point with band energies, 4 runs (16 atoms, spin-polarised): from 31 s (16 k-points, bands at 12 k-points) to 77 s (108 k-points, bands at 36 k-points) on 16 vCPUs (Intel Xeon), summing to 3.5 min.", "r²SCAN+rVV10+SOC single point with band energies (16 atoms, 16 k-points, bands at 12 k-points): 2.4 min on 16 vCPUs (Intel Xeon).", "Together these used 3.9 vCPU-hours."]}}